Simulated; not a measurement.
{"formula": "Cu2CdGeTe2S2", "space_group": "C2", "property": "spontaneous polarisation and its reversal", "method": {"name": "r²SCAN, with a search for a non-polar structure from which the Berry phase could be followed, at 0 K", "program": "The DFT code, with our own scripts for that search", "known_error": "The error of these figures isn't known, since our tests against measurement counted no such run."}, "notes": ["Of six far references that were found, DFT was given only the two that a learned potential, PET-OMat, chose after relaxing each itself. No value here is the potential's.", "References were sought only in the crystal's primitive cell. An antipolar order that needs a larger cell wasn't tried, and could lie far lower, even below the crystal.", "The search can miss a real ferroelectric, as in our tests it did NaNO₂, which reverses by turning its groups.", "The values leave out spin–orbit coupling.", "The remaining notes are on the crystal's structure and ground state.", "r²SCAN puts Cu's and Ag's filled d levels too high, so such a compound's gap is typically 0.6 to 1.1 eV too narrow, and can close."], "caution": "Some of these results are doubtful; see the notes after them.", "structure": {"cell": {"a": 12.505, "b": 5.831, "c": 5.839, "beta": 116.08}, "sites": [["Cu", "4c", 0.2502, 0, 0.3031], ["Cd", "2a", 0, 0.479, 0], ["Ge", "2b", 0, 0.0397, 0.5], ["Te", "4c", 0.142, 0.7794, 0.8721], ["S", "4c", 0.1306, 0.2427, 0.3984]], "relaxed_in": "r²SCAN", "starting_structure": "a calculated one from the Open Quantum Materials Database"}, "values": {"spontaneous_polarisation_μC_per_cm2": null, "switching_barrier_upper_bound_meV_per_atom": null, "polar_well_depth_upper_bound_meV_per_atom": null, "ideal_switching_field_upper_bound_MV_per_cm": null}, "ground_state": {"method": "r²SCAN", "program": "dft", "energy_above_hull_meV_per_atom": 41, "magnetic_order": "none"}, "notes_on_the_results": {"notes": ["This run failed a check, so its figures are only in these notes, as calculated, and aren't given as values. The non-polar structure that was found is so distant that, without a firm path to it, it says little of the polar well.", "No polarisation or barrier is given. The reference is a non-polar structure halfway to the reversed crystal, but it has no gap, or one under 0.15 eV, in r²SCAN (whose gaps are usually too narrow). Each atom is taken straight to a nearby place of its kind in the reversed copy, so routes on which a group turns far, and most on which layers slide, aren't tried.", "Relaxed with its symmetry held, the reference has space group C222, and came out 445 meV per atom above the crystal.", "With its own axes and origin, it has a = 4.431 Å, b = 13.379 Å and c = 6.857 Å, with Cu at 4k (0.25, 0.25, 0.2698), Cd at 2a (0, 0, 0), Ge at 2d (0, 0, 0.5), Te at 4g (0, 0.3567, 0) and S at 4h (0, 0.1635, 0.5).", "Another reference, in space group Immm, lies 540 meV per atom above the crystal. It gives no polarisation, since it has no gap, or one under 0.15 eV, in r²SCAN (whose gaps are usually too narrow).", "The reference lies so high that it says little of how firmly the crystal is polar, and no depth is given for the polar well.", "The search found only far references, which take a large shear, or a shift of over 1.2 Å for some atom or 0.56 Å as a root mean square. A real crystal may well not switch by so long a route."]}, "run_times": {"this_property": ["The learned potential PET-OMat, screening of polarisation-switching paths (8 atoms, 6 paths): 25 s on 4 vCPUs (AMD EPYC).", "r²SCAN relaxation, 2 runs (8 atoms): 54 s (96 k-points, 9 steps) and 57 s (120 k-points, 13 steps) on 4 vCPUs (Intel Xeon).", "r²SCAN relaxation, 3 runs (8 atoms): from 12 s (192 k-points, 3 steps) to 27 s (576 k-points, 8 steps) on 16 vCPUs (AMD EPYC), summing to 55 s.", "r²SCAN single point (8 atoms, 432 k-points): 36 s on 4 vCPUs (AMD EPYC).", "Together these used 26 vCPU-minutes."]}}